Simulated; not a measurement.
{"formula": "Zn2Si2As3P", "space_group": "C2", "property": "point defect", "of": {"defect": "O on As's site", "site": ["As", "2a", 0, 0.2726, 0]}, "method": {"name": "r²SCAN supercell at one k-point, searched from several starting structures in PBEsol, corrected for its size, and set against HSE06's band edges", "program": "VASP 6.6.1, with our DFT code for the band edges and the permittivity, and pydefect 0.10.1 for the correction", "known_error": "Twenty donors' levels were 0.15 eV from measured ones on average, but the seven deeper than 0.1 eV were 0.4 off and the worst 1.4; formation energies were 0.5 eV off for Schottky and Frenkel pairs, nearly all in halides, and a like calculation of neutral oxygen vacancies was 0.8 eV off."}, "notes": ["O₂ is taken as no richer than at 1000 K and 1 bar, and all else is at 0 K.", "Only the nearest neighbours are listed, so longer bonds may be left out.", "The remaining notes are on the crystal's structure and ground state.", "The gap in r²SCAN is typically 20 to 30% too narrow, by our tests."], "caution": "Some of these results are doubtful; see the notes after them.", "values": {"host_band_gap_eV": 1.79, "stable_charges": [1, -1], "transition_levels": [{"charges": "+1/-1", "above_valence_band_eV": 1.18, "below_conduction_band_eV": 0.61}], "formation_energy_with_fermi_level_at_valence_band_top_eV": {"+1": 1.38, "0": 3.07, "-1": 3.73}, "formation_energy_with_fermi_level_in_mid_gap_eV": 2.27, "growth_for_these_energies": {"favours_the_defect": "most", "chemical_potentials_from_elements_at_0_K_eV": {"O": -4.53, "As": -0.55}, "in_equilibrium_with": ["elemental Zn", "solid ZnSiP₂ from the Materials Project", "solid SiO₂ from the Materials Project"]}}, "structure": {"cell": {"a": 12.112, "b": 5.557, "c": 5.537, "beta": 116.85}, "sites": [["Zn", "4c", 0.1212, 0, 0.8621], ["Si", "4c", 0.1232, 0.514, 0.3786], ["As", "2a", 0, 0.2726, 0], ["As", "4c", 0.2499, 0.7599, 0.2611], ["P", "2b", 0, 0.74, 0.5]], "relaxed_in": "r²SCAN", "starting_structure": "a calculated one from the Materials Project"}, "ground_state": {"method": "r²SCAN", "program": "our DFT code", "energy_above_hull_meV_per_atom": 4, "magnetic_order": "none"}, "notes_on_the_results": {"notes": ["Charges from +1 to −1 were calculated, in a supercell of 48 atoms whose images lie 10.3 Å apart. There, at one mean-value k-point, away from Γ, VASP relaxed ten defect structures with PBEsol, and then, with r²SCAN, the best at each charge that the defect held. A relaxation stops, often at its first step in the second functional, once it is predicted to gain under 4 meV more in the first or 8 meV in the second, and that gain is counted. One that runs out of steps may have up to 50 meV left. The size correction (after Kumagai and Oba) uses a static permittivity of 12.2 to 12.3 by axis. Of two sites it is on the one that is lowest at a charge of +1, by 0.09 eV in PBEsol. Its other charges were started only there, and on another site its levels may differ.", "Aligned by the mean electrostatic potential, HSE06's valence-band top lies 0.24 eV below r²SCAN's, and its conduction-band bottom 0.12 eV above r²SCAN's, whose gap is 1.43 eV with the supercell's settings. Unless it is said below, a deep level stays put while those edges move, so its depth changes by that edge's shift.", "The level (+1/−1) takes more than one electron at once (negative U), and there the charge 0 lies 0.52 eV higher.", "At a charge of +1, it has 2 Si at 1.70 Å, where As had 2 Si at 2.37 Å and 2 Zn at 2.46 Å (of which 2 Zn are now 3.47 to 3.51 Å away), and lies 0.9 Å off the site. At a charge of −1, it has 1 Si at 1.63 Å and 2 Zn at 2.04 to 2.25 Å, where As had 2 Si at 2.37 Å and 2 Zn at 2.46 Å (of which 1 Si is now 3.02 Å away), and lies 0.9 Å off the site, and one Zn atom has moved 0.9 Å towards the defect's site.", "These energies put the crystal 4 meV per atom above its competing phases of other formulas, which is within the functional's error, so it is taken as level with them, which narrows the chemical potentials' range or fixes them.", "These further numbers aren't settled. At a charge of 0 the search for a trapped electron found one that is bound by 0.13 eV, but only 20% of it lies on its leading atom. The distortion that traps the electron costs 1.12 eV, so that its light would peak at 0.53 eV."]}, "run_times": {"this_property": ["Our DFT code, r²SCAN single point (8 atoms, 60 k-points): 9 s on 4 vCPUs (AMD EPYC).", "Our DFT code, HSE06 single point with band energies (8 atoms, 5×5×5 k-mesh, bands at 3 k-points): 1.8 min on 16 vCPUs (AMD EPYC).", "Our DFT code, r²SCAN single point with band energies (8 atoms, 135 k-points, bands at 4 k-points): 13 s on 4 vCPUs (AMD EPYC).", "Our DFT code, r²SCAN DFPT Γ-point phonons, permittivity and Born charges with their ground state (8 atoms, 128 k-points, 9×9×9 k-mesh for the density and further k-points of its own for the field's response): 88 s on 16 vCPUs (AMD EPYC).", "pydefect, finite-size charge corrections, 12 runs: 2 to 4 s each on 4 vCPUs, summing to 28 s.", "Its runs, timed or not, include those on the perfect crystal, and any on an element, but not those behind its hull of competing phases."]}}